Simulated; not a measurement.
{"formula": "Ru2AlGe", "space_group": "Fm-3m", "property": "relaxed structure and formation energy", "method": {"name": "r²SCAN", "program": "dft", "known_error": "On alloys and other crystals with few anions or none in our tests, it missed measured formation enthalpies by 0.05 eV per atom and volumes by 1.5% on average. Its competing phases and elements may have used any of our builds. Put on one zero, their energies agreed within 0.13 meV per atom in nine of ten, but about one magnetic run in fifty ended in another state."}, "notes": ["A learned potential took the relaxation's first steps, and DFT finished it. No distortion of lower symmetry was looked for, except any that an order of spins or orbitals brings, so the crystal may be unstable against one.", "The hull is built from a list of measured and predicted phases of these elements, in the same method. Most of those were relaxed by a learned potential and then loosely by DFT, which in a few left the potential's cell as it was.", "In our tests the cohesive energies of 22 transition metals missed by 0.4 eV per atom on average, and a compound carries its elements' errors in proportion.", "The states at the Fermi level are averaged over about 0.1 eV.", "The formation energy is relative to hcp Ru, fcc Al and diamond Ge.", "Our list of phases has no other structure of this formula, so none was compared.", "The relaxed crystal is itself among the listed phases, one from the Materials Project."], "structure": {"cell": {"a": 5.966}, "sites": [["Ru", "8c", 0.25, 0.25, 0.25], ["Al", "4a", 0, 0, 0], ["Ge", "4b", 0.5, 0.5, 0.5]], "relaxed_in": "r²SCAN", "before_relaxation": {"source": "a calculated one from the Materials Project", "space_group": "Fm-3m", "cell": {"a": 5.97}, "sites": [["Ru", "8c", 0.25, 0.25, 0.25], ["Al", "4a", 0, 0, 0], ["Ge", "4b", 0.5, 0.5, 0.5]]}}, "values": {"formation_energy_eV_per_atom": -0.508, "energy_above_hull_meV_per_atom": 9, "cohesive_energy_eV_per_atom": 5.52, "band_gap_eV": 0.0, "states_at_fermi_level_per_eV_per_atom": 0.46, "unenhanced_sommerfeld_coefficient_mJ_per_K2_per_mol_of_atoms": 1.09, "density_g_per_cm3": 9.44, "volume_Å3_per_atom": 13.27, "magnetic_order": "none", "dimensions_of_bonding": 3, "is_polar": false, "nearest_neighbours_Å": {"Ru–Al": 2.58, "Ru–Ge": 2.58}, "neighbours": {"Ru": "4 Al at 2.58 Å, 4 Ge at 2.58 Å and 6 Ru at 2.98 Å", "Al": "8 Ru at 2.58 Å and 6 Ge at 2.98 Å", "Ge": "8 Ru at 2.58 Å and 6 Al at 2.98 Å"}, "lowest_mixture_of_other_formulas": [{"formula": "Ru3Al2Ge", "space_group": "Cmmm", "share_of_atoms": 0.75, "formation_energy_eV_per_atom": -0.599, "structure_is_from": "Alexandria"}, {"formula": "Ru2Ge3", "space_group": "Pbcn", "share_of_atoms": 0.208, "formation_energy_eV_per_atom": -0.326, "structure_is_from": "the Materials Project"}, {"formula": "Ru", "share_of_atoms": 0.042}], "energy_above_that_mixture_meV_per_atom": 9}, "notes_on_the_results": {"notes": ["No lower state came from starting with parallel spins."]}, "run_times": {"relaxation_and_ground_state": ["The learned potential PET-MAD, first guess at the structure, which DFT may not use (4 atoms): 17 s on 4 vCPUs (Intel Xeon).", "r²SCAN single point, 4 runs (4 atoms): from 2 s (9×9×9 k-mesh, light settings) to 4 s (9×9×9 k-mesh, spin-polarised, light settings) on 4 vCPUs, summing to 13 s.", "r²SCAN relaxation, 2 runs (4 atoms): 5 s (9×9×9 k-mesh, 4 steps) and 38 s (16×16×16 k-mesh, 5 steps) on 4 vCPUs.", "r²SCAN single point with band energies (4 atoms, 1,024 k-points, bands at 145 k-points): 4 s on 4 vCPUs (AMD EPYC).", "Together these used 5.1 vCPU-minutes."]}}